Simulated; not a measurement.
{"formula": "Sr(NO3)2", "space_group": "Pa-3", "property": "the elastic constants, and the bulk, shear and Young's moduli, in HSE06", "method": {"name": "small strains in HSE06, starting from the crystal as relaxed in HSE06", "program": "dft", "run_in": "HSE06", "as_run": ["The DFT code strained the relaxed crystal in HSE06. Its stresses are corrected for a coarse k-mesh by runs of r²SCAN."], "in_general": "The crystal is relaxed in HSE06, with D3 dispersion if its ground state is in HSE06+D3 or has layers, chains or molecules, and strained slightly along each independent direction, in its magnetic order. Each cell's atoms are relaxed on a coarse k-mesh, and r²SCAN's change of stress on a fine one corrects for that, except in magnetic, correlated or nearly gapless insulators. The moduli are Hill's means at 0 K. The DFT code relaxes the crystal and each strained cell's atoms, and gives the stresses. Our own scripts combine them and fit the constants."}, "notes": ["The DFT code strained the relaxed crystal in HSE06. Its stresses are corrected for a coarse k-mesh by runs of r²SCAN."], "values": {"bulk_modulus_in_HSE06_in_GPa": 31, "shear_modulus_in_HSE06_in_GPa": 11, "Young's_modulus_in_HSE06_in_GPa": 30}, "structure": {"cell": {"a": 7.85}, "sites": [["Sr", "4a", 0, 0, 0], ["N", "8c", 0.3417, 0.3417, 0.3417], ["O", "24d", 0.0295, 0.7292, 0.7839]], "relaxed_in": "HSE06", "starting_structure": "a measured one from the Crystallography Open Database"}, "notes_on_the_results": {"notes": ["Elastic constants in GPa (atoms relaxed under strains of about 1%): C₁₁ = 40.7, C₁₂ = 26.3, C₄₄ = 14.8.", "A polycrystal, by Hill's mean: bulk modulus 31.1 GPa, shear modulus 11.1 GPa, Young's modulus 29.8 GPa, Poisson's ratio 0.34.", "Held at the hybrid's lattice and not its own, and with its atoms relaxed, r²SCAN gives a bulk modulus of 31.1 GPa and a shear modulus of 12.3 GPa."]}, "run_times": {"this_calculation": ["r²SCAN relaxation in a fixed cell for the elastic constants, 3 runs (36 atoms, 54 k-points): from 20 s (5 steps) to 92 s (7 steps) on 16 vCPUs (AMD EPYC), summing to 2.8 min.", "HSE06 relaxation in a fixed cell for the elastic constants, 2 runs (36 atoms, 2×2×2 k-mesh): 4.3 min (6 steps) and 4.7 min (5 steps) on 16 vCPUs (AMD EPYC).", "r²SCAN single point for the elastic constants, 2 runs (36 atoms, 2×2×2 k-mesh): 8 to 9 s each on 4 vCPUs (AMD EPYC).", "r²SCAN single point for the elastic constants, 2 runs (36 atoms, 54 k-points): 6 to 8 s each on 16 vCPUs (AMD EPYC).", "Together these used 3.2 vCPU-hours."]}}